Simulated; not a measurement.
{"material": "amorphous SiO₂/largely crystalline HfO₂ with an oxide layer of 75% Sc and 25% La", "family": "dipole layers between amorphous silica and largely crystalline hafnia", "design": {"dopant": "La", "codopant": "Sc", "share": 75}, "added_cations_1e14_per_cm2": {"La": 1.81, "Sc": 5.44}, "method": "Learned potentials made this structure. NEP89 quenched the two films, and PET-MAD relaxed them, and then, with every mass set to 25 u, melted the middle of the stack at 5000 K, held it at 3200 K for 4.5 ps, cooled it to 1400 K in 9 ps and then to 100 K, and relaxed it. r²SCAN at 500 eV (PAW, Γ point, dipole correction) then relaxed it for up to 12 steps, towards 0.12 eV/Å. Atoms tagged 0 stayed where the potentials put them, and those tagged 2 moved as one body. The undoped stacks' and crystalline oxides' values were calculated beforehand in the DFT code, with the same PAW files. A threshold shift is the vacuum step of a blank, which is the same stack with a layer of HfO₂, less this stack's.", "check_against_measurements": "This method missed its check: for six elements, differences between mean shifts were 0.32 V off, where 0.25 was allowed and predicting no change gives 0.44. That supports a large change's direction, and not its size. The other quantities are unchecked. Measured with Sc alone, in other stacks: −0.05 V for a whole film of its oxide, with fixed charge taken out (Adachi et al., ECS Transactions 11(4), 157, 2007).", "limits": "There is no silicon channel, gate metal or fixed charge, and the layer was put at the interface by hand. The potentials have no explicit long-range electrostatics. PET-MAD's energies favour large dipoles more than r²SCAN's do, so it probably exaggerates differences between layers. The slab's free faces can set its gap. The melt's height is fixed by an assumed volume for each oxide, which the added thickness mostly repeats.", "note": "This is one small glass. Its step scatters from glass to glass by 0.6 to 1.2 V, depending on the layer, so only the mean of many is a prediction. A state's shares are as the DFT code divides it among the atoms, and another division would give other shares.", "zero_of_the_shifts": "The blank only adds HfO₂ to HfO₂, which should shift nothing, yet its vacuum step lies 0.26 ± 0.05 V from that of the stack with no layer, for an unknown cause. So the zero of these shifts is unsure by about that much, and those from the blank were mostly more negative than the measured ones.", "threshold_shift_of_all_cells_V": {"mean": -0.344, "standard_error": 0.061, "cells": 128, "mean_from_the_stack_with_no_layer": -0.079}, "r2SCAN": {"vacuum_step_hafnia_less_silica_eV": -0.24, "slab_gap_eV": 4.167, "highest_filled_state_shares": {"Si": 0.0, "O": 0.94, "Hf": 0.05, "La": 0.0, "Sc": 0.0}, "lowest_empty_state_shares": {"Si": 0.14, "O": 0.47, "Hf": 0.04, "La": 0.27, "Sc": 0.07}, "threshold_shift_V": -1.001, "largest_force_left_eV_per_angstrom": 0.064, "dopants": {"La": {"effective_coordination_number": 4.04, "oxygen_bond_angstrom": 2.323, "share_of_its_oxygens_on_Si": 0.75, "share_of_its_oxygens_on_Hf": 0.25}, "Sc": {"effective_coordination_number": 4.65, "oxygen_bond_angstrom": 2.045, "share_of_its_oxygens_on_Si": 0.65, "share_of_its_oxygens_on_Hf": 0.48}}, "Si_O_Si_bridges": 37, "oxygens_on_one_Si": 22, "O_O_bonds": 0}, "structure_from_the_learned_potentials": {"cell_angstrom": [10.5, 10.5, 29.0], "elements": "Si Si O O O O Si Si O Si Si Si O O Si O O O O O Si Si Si O Si Si O O Si Si O Si O O O O O Si Si O O O O O O O O O O O Si O Si O O O Si O O O Si O O O O O O O O Si Si O O O O O Hf Hf Hf O O O Hf O O O O O Hf O Hf O Hf O O O O Hf O O Hf O Hf Hf Hf O O Hf Hf O Hf O O O O O Hf O O O O O Hf Hf Hf O Hf O Hf O O O O O O Hf O O O O O Hf O Hf O O O La La O O O O O Sc Sc O O Sc Sc O Sc Sc O", "tags": "11101110100010000010101010011111000100001110011001001010010111100110010111211111121212222121212112221222111211222212111221212112221111222222112111111111111111111111", "positions_angstrom": [[1.346, 2.931, 12.269], [8.189, 1.056, 9.304], [2.121, 5.747, 9.627], [2.651, 1.291, 7.292], [2.913, 8.491, 11.684], [7.761, 8.466, 12.95], [3.78, 9.68, 12.395], [8.625, 1.405, 6.182], [9.602, 6.213, 14.053], [2.862, 2.906, 7.222], [1.826, 6.92, 8.575], [10.411, 3.842, 6.133], [3.466, 9.706, 13.952], [6.499, 3.457, 7.456], [7.624, 4.631, 7.5], [4.256, 3.054, 6.301], [7.015, 5.874, 6.676], [8.949, 10.359, 5.76], [5.413, 9.517, 11.853], [7.37, 8.236, 5.634], [10.132, 0.352, 11.791], [3.783, 0.12, 7.329], [2.82, 4.386, 10.051], [3.461, 9.398, 6.298], [6.557, 8.273, 11.882], [7.291, 8.768, 8.84], [8.755, 1.414, 7.826], [7.072, 4.379, 11.663], [9.435, 0.809, 14.767], [7.916, 3.894, 10.342], [0.707, 1.511, 11.92], [5.563, 4.292, 17.23], [2.096, 7.242, 5.429], [6.136, 8.044, 7.95], [7.091, 1.838, 5.696], [4.888, 3.908, 13.884], [9.135, 4.276, 7.045], [0.604, 6.722, 5.916], [6.324, 7.329, 6.487], [3.176, 3.6, 8.681], [2.711, 2.786, 13.129], [3.447, 0.568, 11.638], [7.345, 2.35, 9.887], [7.843, 4.937, 9.064], [9.776, 2.42, 5.551], [7.244, 8.193, 10.355], [1.298, 8.055, 9.623], [1.421, 3.504, 6.716], [3.222, 7.095, 7.752], [9.373, 3.807, 10.959], [3.409, 7.758, 6.274], [8.639, 8.682, 7.881], [0.608, 6.891, 13.822], [4.869, 7.239, 5.765], [0.861, 6.978, 12.195], [10.0, 7.893, 5.651], [8.78, 8.806, 6.233], [0.372, 9.448, 11.596], [7.026, 10.352, 9.088], [5.68, 6.986, 12.234], [3.952, 2.551, 14.125], [5.117, 1.408, 14.056], [1.731, 3.531, 10.837], [5.224, 0.85, 7.105], [3.758, 9.966, 8.79], [0.435, 3.885, 13.207], [4.189, 4.483, 10.858], [0.204, 5.249, 5.296], [0.657, 6.54, 7.534], [1.376, 8.234, 11.249], [5.748, 2.313, 6.584], [9.207, 0.562, 10.439], [0.305, 0.93, 18.449], [3.24, 2.202, 15.545], [7.898, 2.495, 23.699], [8.99, 9.098, 19.33], [5.657, 7.332, 16.155], [3.083, 4.234, 19.597], [8.322, 7.365, 18.739], [4.845, 5.516, 16.493], [1.434, 2.895, 20.088], [2.648, 6.0, 23.692], [7.286, 0.167, 16.601], [10.339, 2.498, 23.642], [7.651, 0.729, 18.467], [7.9, 5.994, 23.694], [2.641, 9.499, 23.696], [10.293, 7.751, 21.685], [9.044, 7.747, 23.271], [7.156, 6.541, 15.047], [6.457, 9.495, 22.171], [9.017, 2.885, 19.534], [9.045, 0.744, 23.274], [1.24, 9.43, 20.035], [7.57, 4.242, 21.882], [3.542, 8.885, 19.08], [8.872, 7.188, 16.856], [3.791, 0.746, 23.272], [5.043, 0.745, 21.687], [7.573, 0.743, 21.885], [9.349, 0.59, 19.609], [5.044, 7.744, 21.685], [3.791, 7.748, 23.268], [3.794, 4.247, 23.273], [5.546, 0.808, 19.318], [6.088, 9.505, 20.068], [10.021, 4.307, 17.073], [1.208, 6.0, 22.165], [8.538, 8.113, 14.77], [9.044, 5.57, 19.401], [6.458, 5.994, 22.17], [7.572, 7.746, 21.883], [5.043, 4.246, 21.688], [10.295, 0.746, 21.686], [7.142, 4.774, 17.616], [10.34, 5.999, 23.639], [5.095, 7.716, 19.608], [5.895, 2.975, 16.381], [4.908, 3.985, 18.676], [2.321, 7.751, 21.877], [2.323, 0.75, 21.88], [3.635, 6.29, 19.589], [6.457, 2.492, 22.172], [7.427, 4.212, 19.575], [1.205, 9.5, 22.166], [6.442, 2.461, 20.093], [2.158, 0.172, 18.658], [10.336, 9.5, 23.641], [1.208, 2.499, 22.168], [2.646, 2.499, 23.697], [6.788, 9.023, 15.592], [5.381, 0.295, 17.246], [1.234, 5.726, 20.035], [3.991, 8.302, 16.007], [5.082, 9.495, 23.639], [9.045, 4.244, 23.269], [5.088, 2.495, 23.645], [5.09, 5.999, 23.645], [7.893, 9.496, 23.704], [2.322, 4.248, 21.882], [6.578, 6.128, 20.051], [0.089, 4.162, 19.085], [10.294, 4.245, 21.683], [1.94, 7.572, 19.417], [9.152, 9.959, 15.695], [8.172, 4.008, 14.439], [3.649, 1.371, 19.155], [4.843, 0.936, 10.122], [1.311, 3.68, 15.665], [9.274, 0.412, 13.174], [1.75, 6.269, 14.769], [7.919, 1.439, 15.18], [1.329, 7.562, 17.625], [6.376, 7.716, 18.012], [1.974, 8.188, 15.911], [9.112, 4.591, 12.813], [2.01, 4.187, 17.996], [0.126, 1.754, 15.15], [3.951, 0.105, 15.678], [6.588, 2.841, 14.589], [2.305, 10.177, 16.751], [5.314, 5.112, 12.281], [8.555, 5.25, 16.057], [0.265, 8.338, 14.511]]}, "structure_after_r2SCAN": {"cell_angstrom": [10.5, 10.5, 29.0], "elements": "Si Si O O O O Si Si O Si Si Si O O Si O O O O O Si Si Si O Si Si O O Si Si O Si O O O O O Si Si O O O O O O O O O O O Si O Si O O O Si O O O Si O O O O O O O O Si Si O O O O O Hf Hf Hf O O O Hf O O O O O Hf O Hf O Hf O O O O Hf O O Hf O Hf Hf Hf O O Hf Hf O Hf O O O O O Hf O O O O O Hf Hf Hf O Hf O Hf O O O O O O Hf O O O O O Hf O Hf O O O La La O O O O O Sc Sc O O Sc Sc O Sc Sc O", "tags": "11101110100010000010101010011111000100001110011001001010010111100110010111211111121212222121212112221222111211222212111221212112221111222222112111111111111111111111", "positions_angstrom": [[1.373, 2.884, 12.187], [8.186, 1.041, 9.292], [2.145, 5.772, 9.639], [2.651, 1.291, 7.292], [2.94, 8.4, 11.582], [7.831, 8.47, 12.864], [3.778, 9.591, 12.318], [8.625, 1.405, 6.182], [9.683, 6.146, 13.958], [2.862, 2.906, 7.222], [1.826, 6.92, 8.575], [10.411, 3.842, 6.133], [3.387, 9.616, 13.857], [6.499, 3.457, 7.456], [7.624, 4.631, 7.5], [4.256, 3.054, 6.301], [7.015, 5.874, 6.676], [8.949, 10.359, 5.76], [5.418, 9.472, 11.825], [7.37, 8.236, 5.634], [10.17, 0.321, 11.712], [3.783, 0.12, 7.329], [2.843, 4.404, 10.038], [3.461, 9.398, 6.298], [6.593, 8.262, 11.854], [7.291, 8.768, 8.84], [8.755, 1.414, 7.826], [7.112, 4.335, 11.625], [9.512, 0.756, 14.67], [7.941, 3.86, 10.302], [0.751, 1.475, 11.788], [5.613, 4.178, 17.0], [2.096, 7.242, 5.429], [6.136, 8.044, 7.95], [7.091, 1.838, 5.696], [4.952, 3.804, 13.74], [9.135, 4.276, 7.045], [0.604, 6.722, 5.916], [6.324, 7.329, 6.487], [3.176, 3.6, 8.681], [2.753, 2.721, 13.016], [3.422, 0.482, 11.575], [7.343, 2.332, 9.866], [7.843, 4.937, 9.064], [9.776, 2.42, 5.551], [7.267, 8.161, 10.33], [1.277, 8.088, 9.549], [1.421, 3.504, 6.716], [3.222, 7.095, 7.752], [9.413, 3.748, 10.865], [3.409, 7.758, 6.274], [8.639, 8.682, 7.881], [0.671, 6.832, 13.685], [4.869, 7.239, 5.765], [0.854, 6.918, 12.052], [10.0, 7.893, 5.651], [8.78, 8.806, 6.233], [0.413, 9.421, 11.557], [7.026, 10.352, 9.088], [5.731, 6.975, 12.236], [4.016, 2.458, 13.978], [5.161, 1.304, 13.84], [1.742, 3.541, 10.782], [5.224, 0.85, 7.105], [3.758, 9.966, 8.79], [0.474, 3.838, 13.125], [4.216, 4.491, 10.834], [0.204, 5.249, 5.296], [0.657, 6.54, 7.534], [1.388, 8.204, 11.173], [5.748, 2.313, 6.584], [9.229, 0.522, 10.378], [0.338, 0.826, 18.239], [3.329, 2.118, 15.405], [7.93, 2.385, 23.465], [9.014, 8.986, 19.114], [5.724, 7.22, 15.936], [3.145, 4.126, 19.392], [8.316, 7.25, 18.58], [4.905, 5.4, 16.249], [1.482, 2.772, 19.857], [2.68, 5.889, 23.458], [7.357, 0.073, 16.457], [10.371, 2.388, 23.408], [7.693, 0.64, 18.311], [7.932, 5.883, 23.46], [2.673, 9.388, 23.462], [10.325, 7.64, 21.451], [9.076, 7.636, 23.037], [7.237, 6.451, 14.831], [6.489, 9.384, 21.937], [9.068, 2.781, 19.322], [9.077, 0.634, 23.04], [1.252, 9.324, 19.811], [7.602, 4.131, 21.648], [3.559, 8.793, 18.878], [8.898, 7.099, 16.7], [3.823, 0.636, 23.038], [5.075, 0.635, 21.453], [7.604, 0.632, 21.652], [9.402, 0.473, 19.412], [5.076, 7.634, 21.451], [3.823, 7.637, 23.035], [3.826, 4.137, 23.039], [5.59, 0.706, 19.122], [6.126, 9.384, 19.841], [10.092, 4.223, 16.876], [1.24, 5.889, 21.932], [8.625, 8.038, 14.672], [9.089, 5.458, 19.183], [6.49, 5.883, 21.936], [7.603, 7.636, 21.65], [5.075, 4.135, 21.454], [10.327, 0.636, 21.452], [7.187, 4.656, 17.396], [10.372, 5.888, 23.405], [5.105, 7.615, 19.379], [5.95, 2.857, 16.156], [4.951, 3.886, 18.443], [2.353, 7.64, 21.643], [2.354, 0.639, 21.646], [3.666, 6.18, 19.36], [6.488, 2.382, 21.938], [7.477, 4.094, 19.36], [1.237, 9.389, 21.932], [6.474, 2.364, 19.87], [2.2, 0.094, 18.488], [10.367, 9.389, 23.407], [1.24, 2.388, 21.934], [2.678, 2.388, 23.463], [6.876, 8.924, 15.465], [5.447, 0.201, 17.063], [1.264, 5.624, 19.81], [4.085, 8.229, 15.831], [5.114, 9.384, 23.405], [9.076, 4.133, 23.035], [5.12, 2.384, 23.411], [5.122, 5.888, 23.411], [7.925, 9.385, 23.47], [2.354, 4.138, 21.648], [6.627, 6.027, 19.824], [0.136, 4.059, 18.88], [10.326, 4.134, 21.449], [1.965, 7.468, 19.184], [9.245, 9.897, 15.58], [8.222, 3.927, 14.291], [3.7, 1.292, 18.952], [4.831, 0.945, 10.12], [1.419, 3.644, 15.514], [9.304, 0.403, 13.075], [1.852, 6.215, 14.571], [8.001, 1.379, 15.078], [1.408, 7.461, 17.384], [6.389, 7.578, 17.799], [2.079, 8.168, 15.701], [9.168, 4.56, 12.716], [2.077, 4.095, 17.796], [0.219, 1.69, 15.014], [4.016, 0.043, 15.541], [6.673, 2.718, 14.377], [2.379, 10.109, 16.59], [5.37, 5.102, 12.244], [8.608, 5.159, 15.902], [0.34, 8.282, 14.361]]}, "run_times": ["melt and quench of 2 cells with the learned potential PET-MAD, 64 runs (164 atoms): 1,986 to 5,424 s each on 4 vCPUs (AMD EPYC, Intel Xeon).", "r²SCAN relaxation, 128 runs (164 atoms): 110 to 802 s each on 16 vCPUs (AMD EPYC, Intel Xeon).", "HSE06 single point, 4 runs (164 atoms): 373 to 626 s each on 16 vCPUs (AMD EPYC, Intel Xeon)."]}